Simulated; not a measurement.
{"step": "Ti(CH3NCH2)(N(CH3)2)3* → Ti(N(CH3)2)3* + CH3NCH2*", "face": "C54-TiSi₂(111)", "about": "Part of a network of reactions for the thermal atomic layer deposition of TiSi2 on itself. The slab was cut from the crystal at rev-vdW-DF2's lattice (a = 4.805, b = 8.267, c = 8.541 Å), and is 6.9 Å thick, with its lowest 42% of atoms held and Si outermost. In rev-vdW-DF2 it had the lowest surface energy of 26 endings of 9 low-index faces that aren't polar, each in its smallest cell, at chemical potentials midway between those of the film's equilibria with its two neighbouring solids. In rev-vdW-DF2's tests of this slab with Cl, CO and an adatom, a finer k-mesh than the energies' moved an energy of adsorption by up to 0.01 eV (1.1%), a wider cell (where the site was the same) by 0.006 eV (0.5%), and more held layers by 0.04 eV (3.5%), where the percentages are of those energies' mean size. The film is taken to be this form of the crystal, though it may grow in another, or be amorphous.", "method": "Plane-wave PAW DFT in our DFT code. rev-vdW-DF2 made the structures and vibrations, from starts that learned potentials proposed, and r²SCAN+rVV10, optB88-vdW and RPBE are single points on those structures. optB88-vdW is close kin to rev-vdW-DF2, so their agreement shows little, and RPBE has no dispersion, so it binds large fragments too weakly. A star marks what is adsorbed. Each fragment is alone in its cell on a clean face, where a film that grows is crowded and rough. Energies are electronic, with no zero-point energy unless they say so. The slab is Ti32Si64, with its lowest 40 atoms held, in a cell of 1.82 nm² by 27.5 Å, with a dipole correction. Its k-mesh is 2×2 shifted for structures and 2×2 shifted for energies, which are extrapolated from a Gaussian smearing of 0.2 eV. Each energy had a search for lower electronic states. rev-vdW-DF2's also tested for a magnet, and the other methods have spin only where it found one. Wavenumbers are with the slab held still, so by the reduced mass the stretch of a bond to one of its atoms is too low, by up to about half where that atom is much the lighter. Reactants and products are each at their lowest found, and apart, from runs that aren't among those timed here. Atoms count as bonded within 1.22 times the sum of their covalent radii plus 0.1 Å, and hollows of different stacking aren't told apart.", "search": "The learned potential PET-MAD began 18 scans and 40 guesses with the bonds half made, and refined the lowest, which it also tried at 24 other places. Another learned potential climbed from 32 copies of the lowest tops. DFT tried 2 of the lowest paths, and a lower one may exist. Moves between sites and conformers are taken to be faster than the step. One calculator jumped between all these structures, which is the likely cause of any warning on its trajectory's energy.", "known_errors": ["Against 15 barriers of small molecules on Ru, Rh, Ir and NiAl, derived from measurements (three are those of functionals that match molecular beams, one of them RPBE), the mean absolute error was 0.41 eV (46% of the mean size) in rev-vdW-DF2, 0.50 (55%) in r²SCAN+rVV10, 0.35 (39%) in optB88-vdW and 0.16 (18%) in RPBE. On average rev-vdW-DF2 put the 7 from the gas 0.56 eV (77%) too low, the 5 splittings on the surface 0.29 eV (31%) too low and the 3 recombinations 0.28 eV (22%) too high. In rev-vdW-DF2, 29 differences between them of over 0.2 eV (0.87 on average) were 58% off, and 86% had the right sign. So rev-vdW-DF2 missed our pass mark (0.2 eV and 25%, with differences under 50% off and 85% right in sign). RPBE met it. Trends between faces are barely tested. No measured case had a halogen, a precursor or a large ligand, or was on Mo or a silicide.", "In all 26 whole reactions that were checked against tabulated enthalpies (of metal halides, carbonyls and RuO₄), all four methods put the way from the gaseous precursor to the film too far uphill, by a mean 1.6 to 1.9 eV a molecule (47% to 57% of the mean size). Their spread doesn't show this error, and how it's shared among the steps is unknown.", "A random 162 steps were searched again on PET-MAD alone, about three times as hard and from another seed. In rev-vdW-DF2 its top was over 0.1 eV lower (about 14% of a typical barrier) in 24, and that much higher in 11. Only 10 of the lower ones were converged saddles that lead to the products, and those were at most 0.5 eV lower.", "As a test of the program alone, VASP made r²SCAN+rVV10 single points on the same structures for 1099 steps of smaller fragments without spin. Its barriers differed from our DFT code's by a mean 0.004 eV (0.6% of their mean size), and by at most 0.03."], "outcome": "The top is a saddle that was converged on DFT's forces, with a negative curvature along its mode. DFT relaxations from its two sides gave the structures before and after it. Those could stop at 0.05 eV/Å, so either may be a shelf and no true minimum.", "top_above_the_reactants_eV": {"rev-vdW-DF2": 1.03, "r²SCAN+rVV10": 1.05, "optB88-vdW": 1.01, "RPBE": 1.17, "range": "0.16 eV, 15% of their mean size (0.04 eV without RPBE)"}, "reaction_energy_eV": {"rev-vdW-DF2": -0.59, "r²SCAN+rVV10": -0.65, "optB88-vdW": -0.44, "RPBE": -0.48, "range": "0.21 eV, 39% of their mean size (0.21 eV without RPBE)", "signs": "agree"}, "rates": {"about": "By transition-state theory, at kT/h over the highest in free energy of the top and the two sides, with no tunnelling, diffusion or count of equivalent paths. Where two fragments meet, a constant is per site, and is to be multiplied by both coverages. The adsorbate's atoms vibrate harmonically on a rigid slab, with imaginary modes and those under 50 cm⁻¹ raised to that, which understates the entropy of what is loosely bound.", "°C": [200, 300, 400], "forward": {"rev-vdW-DF2_zero_point_change_to_the_top_eV": -0.04, "rev-vdW-DF2_prefactor_over_the_top_at_300_°C_per_s": "4.6e+12", "log10_rate_constant_per_s": {"rev-vdW-DF2": [2.1, 3.9, 5.3], "r²SCAN+rVV10": [1.8, 3.7, 5.1], "optB88-vdW": [2.2, 4.1, 5.4], "RPBE": [0.6, 2.7, 4.2], "range": [1.6, 1.4, 1.2], "range_without_RPBE": [0.4, 0.4, 0.3]}}, "backward": {"rev-vdW-DF2_zero_point_change_to_the_top_eV": -0.03, "rev-vdW-DF2_prefactor_over_the_top_at_300_°C_per_s": "7.8e+12", "log10_rate_constant_per_s": {"rev-vdW-DF2": [-4.0, -1.1, 1.0], "r²SCAN+rVV10": [-5.0, -1.9, 0.3], "optB88-vdW": [-2.3, 0.4, 2.3], "RPBE": [-4.4, -1.4, 0.8], "range": [2.7, 2.3, 2.0], "range_without_RPBE": [2.7, 2.3, 2.0]}}}, "in_rev-vdW-DF2": {"apart": {"Ti(CH3NCH2)(N(CH3)2)3*": "Ti to 3 Si and 1 Ti; C to 1 Si; N to 1 Si (×2)", "Ti(N(CH3)2)3*": "Ti to 3 Si and 1 Ti; N to 1 Si (×2)", "CH3NCH2*": "C to 1 Si and 1 Ti; N to 1 Si and 1 Ti"}, "along_the_path": {"before": {"eV_against_the_top_on_the_structures_mesh": -0.13, "parting_Ti1–N5_Å": 2.21, "bonded": "Ti to 2 Si; C to 1 Si; N to 1 Si (×2)"}, "top": {"eV_against_the_top_on_the_structures_mesh": 0.0, "parting_Ti1–N5_Å": 2.5, "bonded": "Ti to 2 Si; C to 1 Si; N to 1 Si (×2)"}, "after": {"eV_against_the_top_on_the_structures_mesh": -0.79, "parting_Ti1–N5_Å": 3.62, "bonded": "Ti to 2 Si and 1 Ti; C to 1 Si and 1 Ti; N to 1 Si and 1 Ti; N to 1 Si"}}, "at_the_top": {"bonds_to_the_slab_Å": {"Ti1–Si(s)": [2.68, 2.78], "C2–Si(s)": [2.05], "N5–Si(s)": [1.83], "N32–Si(s)": [1.88]}, "own_bonds_Å": {"Ti1–N5": 2.5, "C2–N5": 1.48, "N5–C6": 1.48, "Ti1–N14": 1.95, "C10–N14": 1.46, "N14–C15": 1.45, "Ti1–N23": 1.93, "C19–N23": 1.45, "N23–C24": 1.46, "Ti1–N32": 2.25, "C28–N32": 1.47, "N32–C33": 1.48}, "bader_charge_e": -1.11, "bader_charges_e": {"Ti1": 1.76, "C2": -0.29, "N5": -1.38, "C6": 0.31, "C10": 0.32, "N14": -1.1, "C15": 0.33, "C19": 0.32, "N23": -1.09, "C24": 0.33, "C28": 0.3, "N32": -1.36, "C33": 0.3}, "work_function_eV": {"clean": 4.68, "with_it": 3.63}, "largest_move_of_a_slab_atom_Å": 1.0, "wavenumbers_cm-1": "95i 46 71 75 83 88 102 119 136 147 155 169 173 183 188 200 203 219 224 231 266 273 275 283 296 299 304 316 327 354 363 382 406 431 498 531 541 552 589 864 895 922 930 1011 1023 1026 1028 1048 1053 1071 1083 1095 1097 1098 1099 1104 1109 1127 1146 1184 1195 1213 1219 1374 1375 1378 1383 1397 1398 1402 1406 1407 1411 1418 1420 1422 1428 1430 1431 1440 1441 1445 1453 1454 1458 2847 2851 2860 2867 2883 2889 2892 2892 2897 2906 2908 2910 2951 2953 2964 2981 3011 3013 3017 3019 3021 3034 3045", "structure_Å": "Ti1 0.00 0.00 1.99; C2 3.04 1.34 1.31; H3 3.75 2.15 1.59; H4 3.26 0.49 1.97; N5 1.65 1.81 1.50; C6 1.55 2.97 2.41; H7 2.21 3.79 2.07; H8 1.85 2.69 3.43; H9 0.52 3.35 2.43; C10 1.85 -0.04 4.22; H11 1.33 0.92 4.30; H12 2.94 0.17 4.13; H13 1.71 -0.58 5.18; N14 1.37 -0.84 3.10; C15 2.14 -2.07 3.06; H16 3.22 -1.87 2.93; H17 1.83 -2.73 2.24; H18 2.03 -2.63 4.01; C19 -1.93 2.24 2.86; H20 -3.00 1.99 3.03; H21 -1.84 2.57 1.81; H22 -1.69 3.10 3.52; N23 -1.07 1.11 3.14; C24 -1.20 0.74 4.55; H25 -0.79 1.53 5.21; H26 -0.68 -0.20 4.78; H27 -2.26 0.62 4.82; C28 -1.07 -2.96 2.61; H29 -1.86 -3.72 2.49; H30 -0.84 -2.83 3.68; H31 -0.17 -3.35 2.10; N32 -1.50 -1.68 2.03; C33 -2.82 -1.36 2.61; H34 -3.57 -2.10 2.28; H35 -2.76 -1.38 3.71; H36 -3.15 -0.36 2.30; Si(s) -1.35 -1.44 0.17; Si(s) 0.61 1.83 -0.01; Si(s) 3.52 0.37 -0.44"}}, "notes": ["Whatever has over nine atoms other than H is in a wider cell than the rest. Each energy is taken against its own cell's clean slab."], "notes_on_the_results": {"doubts": ["The top moves an atom of the slab by 1.0 Å, so it doesn't simply lie on the face as that was cut."]}, "run_times": ["a search for a fragment's poses with the learned potential PET-MAD (132 atoms): 1,254 s on 16 vCPUs (AMD EPYC).", "a search for a step's saddles with the learned potential PET-MAD (132 atoms): 3,554 s on 16 vCPUs (AMD EPYC).", "rev-vdW-DF2 search for a saddle and its ends in our DFT code, with the learned potential PET-MAD choosing the steps (132 atoms): 1,385 s on 16 vCPUs (AMD EPYC).", "rev-vdW-DF2 relaxation of a slab in our DFT code (96 atoms): 48 s on 16 vCPUs (AMD EPYC).", "rev-vdW-DF2 single point on a slab in our DFT code, with a search for lower electronic states, 3 runs (96 to 132 atoms): 40 to 314 s each on 16 vCPUs (AMD EPYC).", "r²SCAN+rVV10 single point on a slab in our DFT code, with a search for lower electronic states, 2 runs (96 to 132 atoms): 135 to 161 s each on 16 vCPUs (AMD EPYC).", "optB88-vdW single point on a slab in our DFT code, with a search for lower electronic states, 2 runs (96 to 132 atoms): 49 to 71 s each on 16 vCPUs (AMD EPYC).", "RPBE single point on a slab in our DFT code, with a search for lower electronic states, 2 runs (96 to 132 atoms): 27 to 46 s each on 16 vCPUs (AMD EPYC).", "searches for saddles and their ends with a learned potential, and not DFT (132 atoms): 31 s on one shared H100.", "rev-vdW-DF2 force constants of an adsorbate by finite differences in our DFT code, 6 runs (132 atoms): 1,055 to 1,265 s each on 16 vCPUs (AMD EPYC)."]}